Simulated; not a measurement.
{"formula": "Li2Tl2GeTe4", "space_group": "Fmm2", "property": "refractive index and optical absorption", "method": {"name": "r²SCAN+rVV10 by independent particles, moved to HSE06's gap, without excitons, local fields, phonons or spin–orbit coupling", "program": "dft", "known_error": "In our tests on 54 crystals with direct gaps over 1.2 eV, it missed the refractive index measured below the gap by 3% on average, while Abbe numbers were about a quarter too high, and absorption near the edge was often only half the measured."}, "notes": ["If p, d or f levels of Tl and Te form a band edge, spin–orbit coupling mixes them, which can brighten a weak or forbidden transition, though not one that parity forbids, and can shrink the spread between polarisations.", "The onsets share the error of HSE06's gap. In our tests on 56 compounds of Tl, Pb or Bi, HSE06 without spin–orbit coupling missed the measured gap by 0.5 eV on average, and was usually too wide.", "Coordinates of k are in the reciprocal axes of the conventional cell.", "The remaining notes are on the crystal's structure and ground state.", "Without spin–orbit coupling, a narrow gap in r²SCAN+rVV10 of a compound of Sb, Te, Hg or Tl can be too wide as well as too narrow.", "With spin–orbit coupling a gap in r²SCAN+rVV10 is usually too narrow, so it needn't be nearer the real one than the gap without."], "caution": "Some of these results are doubtful; see the notes after them.", "values": {"refractive_index_at_long_wavelengths": 3.18, "electronic_permittivity": 10.1, "refractive_index_at_589_nm": 3.99, "refractive_index_at_589_nm_by_polarisation": {"along a": 4.05, "along b": 3.86, "along c": 4.08}, "birefringence_at_long_wavelengths": 0.063, "birefringence_at_589_nm": 0.215, "abbe_number": null, "onset_of_direct_absorption_at_1_per_μm_eV": 1.49, "onset_above_band_gap_eV": 0.51, "onset_of_direct_absorption_at_10_per_μm_eV": 2.03, "direct_absorption_at_589_nm_per_μm": 13, "efficiency_of_an_ideal_solar_cell_0.5_μm_thick_by_direct_absorption_percent": 19.5}, "structure": {"cell": {"a": 12.125, "b": 11.966, "c": 7.199}, "sites": [["Li", "8d", 0.1186, 0, 0], ["Tl", "8b", 0.25, 0.25, 0.1128], ["Ge", "4a", 0, 0, 0.5897], ["Te", "8c", 0, 0.1702, 0.8169], ["Te", "8d", 0.1692, 0, 0.3675]], "relaxed_in": "r²SCAN+rVV10", "starting_structure": "a calculated one, made by putting other elements into a structure from the Materials Project or the Crystallography Open Database and relaxing it with the learned potential PET-OMat"}, "ground_state": {"method": "r²SCAN+rVV10", "program": "dft", "energy_above_hull_meV_per_atom": 21, "magnetic_order": "none"}, "notes_on_the_results": {"notes": ["Every transition is moved up by 0.22 eV, which makes the least direct gap 1.01 eV, as in HSE06. The band gap in HSE06 is 0.98 eV, and without phonons nothing is absorbed between the two.", "The transition across r²SCAN+rVV10's least direct gap, at a point near k = (0, 0, 0.84), is forbidden or nearly so: its Kane energy 2|p|²/m is under 0.01 eV. The first transition at that point whose mean Kane energy is 1 eV or more lies 1.53 eV higher.", "Direct absorption that is under 1 per μm, but can still matter in a thick piece, begins at the least direct gap of 1.01 eV.", "Some polarisation reaches 1 per μm at 1.37 eV, and at 1.79 eV all of them do, a spread of 0.42 eV. By axis, it is first reached at 1.53 eV along a, 1.37 eV along b and 1.79 eV along c.", "Up to 8 eV, the mean ε₂, smoothed by 0.1 eV, has a peak of 16 at 4.2 eV.", "Light of 589 nm lies above the direct gap, so the index there is the real part of a complex one, which we haven't tested and which can change fast with the wavelength. The mean index rises by 0.0987 from 656 to 486 nm, for an Abbe number of 30.3, which doesn't count, since the crystal absorbs at or near those wavelengths.", "Sunlight (AM1.5G) offers 49.6 mA/cm² above the band gap of 0.98 eV, of which a film 500 nm thick on a mirror, with no reflection at its front, absorbs 31.4. With only the radiative loss of a perfect absorber with that gap, a film's efficiency would be 19.5%.", "Spin–orbit coupling, which is left out, narrows the least direct gap by 0.18 eV, and may move the onsets by as much."]}, "run_times": {"this_property": ["HSE06 single point with band energies (9 atoms, 4×4×4 k-mesh, bands at 7 k-points): 48 s on 16 vCPUs (AMD EPYC).", "r²SCAN+rVV10 single point with independent-particle optics (9 atoms, 5×5×5 k-mesh, 102 bands, k·p interpolation between the k-points): 83 s on 4 vCPUs (Intel Xeon).", "r²SCAN+rVV10 single point with independent-particle optics (9 atoms, 5×5×5 k-mesh, 1 k-point for the optics, 15 empty bands): 44 s on 4 vCPUs (Intel Xeon).", "Together these used 21 vCPU-minutes."]}}